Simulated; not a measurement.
{"formula": "As2O3", "space_group": "P2_1/c", "property": "pair of antisites", "of": {"defect": "As and O on each other's sites", "ends_as": "another defect, in which an exchanged atom lies far from the site that it was given", "charge": 0}, "method": {"name": "r²SCAN+rVV10 supercell, relaxed in a fixed cell", "program": "dft", "known_error": "It wasn't checked against measurement; in our tests larger cells changed it by up to 0.52 eV, and may change it by more where the two atoms aren't neighbours or leave their sites."}, "notes": ["Two nearby atoms of unlike elements, from among As and O, were exchanged in a supercell of 80 atoms that repeats every 10.1 Å, and all atoms were relaxed in the fixed cell.", "Only the neutral defect was calculated, though in a crystal with a gap a charged one may cost less.", "An element's sites are numbered in the order in which the structure lists them.", "The remaining notes are on the crystal's structure and ground state.", "The gap in r²SCAN+rVV10 is typically 20 to 30% too narrow, by our tests."], "structure": {"cell": {"a": 4.525, "b": 12.844, "c": 6.68, "beta": 127.92}, "sites": [["As", "4e", 0.1551, 0.1481, 0.1493], ["As", "4e", 0.2852, 0.099, 0.7413], ["O", "4e", -0.0006, 0.5997, 0.6564], ["O", "4e", 0.1408, 0.2176, 0.5678], ["O", "4e", 0.3129, 0.6399, 0.4491]], "relaxed_in": "r²SCAN+rVV10", "starting_structure": "a measured one from the Crystallography Open Database"}, "values": {"energy_to_exchange_two_nearby_atoms_eV": 8.66}, "ground_state": {"method": "r²SCAN+rVV10", "program": "dft", "energy_above_hull_meV_per_atom": 0, "magnetic_order": "none"}, "notes_on_the_results": {"notes": ["The cheapest pair that stays exchanged is As2–O3 (3.68 Å), whose exchange takes 8.66 eV.", "The exchanged As ends 1.0 Å from the site that it was given, so the energy is that of what the swap turns into, and not of a plain pair of antisites. The distances that shorten by 0.4 Å or more, to under 3.6 Å, are 1 As–O from 2.90 to 1.81 Å, 1 As–As from 4.18 to 3.26 Å, 1 As–As from 4.16 to 3.51 Å, 1 As–O from 3.19 to 2.76 Å, 1 As–O from 3.63 to 2.81 Å, 1 As–O from 3.27 to 2.86 Å and 13 more, which may include new bonds. In all, 3 As and 1 O move by 0.7 to 1.6 Å.", "The crystal's gap in r²SCAN+rVV10 is 4.20 eV, and the swap leaves 4.0 electrons in it, about 0.6 eV above the valence band, and 2.0 electrons in it, about 1.0 eV above the valence band, and 2.0 empty states in it, about 3.7 eV above the valence band. Further empty levels lie down to about 0.2 eV under the conduction band.", "A learned potential (PET-OMat) finds the crystal itself ready to distort, which may be its own error, so DFT started from the undistorted crystal. Other minima weren't looked for, and one may be lower. Also relaxed: As1–O1 (3.27 Å), 0.52 eV higher; As1–O1 (3.71 Å), 0.60 eV higher; As1–O3 (2.86 Å), 0.85 eV higher; As1–O2 (2.97 Å), 0.99 eV higher; As2–O2 (3.86 Å), 1.05 eV higher; As2–O1 (2.87 Å), 1.06 eV higher. As2–O2 (1.78 Å), As1–O2 (1.80 Å), As1–O3 (1.79 Å), As2–O1 (1.79 Å), As1–O1 (1.81 Å), As2–O3 (1.80 Å), As2–O3 (3.34 Å) and As2–O2 (3.53 Å) don't count, since on relaxing one of the two atoms goes back to its own site. But the exchange of As2–O2 (1.78 Å) then leaves another defect, with an atom of O 2.2 Å from the nearest O site. That takes only about 1.7 eV, on the relaxation's k-points and with no further check, so the crystal may disorder more easily than its swap suggests. The relaxation kept any symmetry that the pair has, which may be all that stops its atoms from going back."]}, "run_times": {"this_property": ["The learned potential PET-OMat, relaxations of a supercell with an antisite pair, 2 runs (80 atoms): 1.8 min (6 defect positions) and 2.6 min (9 defect positions) on 16 vCPUs (AMD EPYC).", "r²SCAN+rVV10 relaxation in a fixed cell, 18 runs (80 atoms, 6 k-points): from 59 s (9 steps) to 5.0 min (29 steps) on 16 vCPUs (Intel Xeon), summing to 52 min.", "r²SCAN+rVV10 single point, 32 runs: from 20 s (20 atoms, 64 k-points) to 89 s (80 atoms, 6 k-points, spin-polarised) on 16 vCPUs (Intel Xeon), summing to 31 min.", "r²SCAN+rVV10 single point (20 atoms, 24 k-points): 15 s on 4 vCPUs (Intel Xeon).", "Together these used 23 vCPU-hours.", "Its runs, timed or not, include those on the perfect crystal."]}}